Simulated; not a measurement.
{"material": "Au₃Cu on AlGaN₂(000-1)", "family": "contacts to nitride semiconductors", "design": {"semiconductor": "AlGaN2", "face": "(000-1)", "contact": "Au3Cu"}, "name": "Au₃Cu on AlGaN₂(000-1)", "semiconductor": "AlGaN2", "semiconductor_face": "(000-1)", "contact": "Au3Cu", "contact_structure": "relaxed from COD 1510492", "contact_space_group": "Pm-3m", "spin": "none, so any magnetic order is left out", "terminating_element": null, "segregated_element": null, "method": "Periodic cells of alternating semiconductor and contact, each with two interfaces and its own orientation of the contact, which takes the strain. The learned potential PET-MAD chose each cell's endings and arrangement. Our DFT code then relaxed all but the semiconductor's middle in r²SCAN (PAW, 480 eV). A barrier joins r²SCAN's Fermi level to the bulk's HSE06 band edges through the electrostatic potential in that middle, with spin–orbit coupling in the valence edge. It is the named face's, and the interface energy is the mean of that face's and the opposite one's. The interface energy is against the bulk semiconductor and the strained contact, whose strain energy is the learned potential's, at the chemical potentials given, which are in the middle of any range that is left free, and against the pure element for any added atoms. That with no reservoir has each cell at the potentials that favour it least, of those that the two crystals allow with the difference between the two mixed elements held as given. A relaxation has settled once its forces are under 0.12 eV/Å and the next step promises under 0.03 eV, or once they are under 0.35 eV/Å and two steps have gained under 0.03 eV.", "check_against_measurements": {"summary": "This method failed its comparison with measurements on such contacts. Against published electron barriers of 13 contacts on GaN and AlN, it was 1.16 eV off (root mean square), though studies of n-type and p-type layers differ by more than that among themselves. Within one study, the difference between two contacts was 1.00 eV off, which is worse than the 0.42 eV of predicting none. AlGaN₂, BN, most compounds and interface energies are unchecked. That comparison came before the search was made to favour stoichiometric faces, and a rerun of most of its cases was still worse than predicting none. The calculated gaps of GaN and AlN are 3.15 and 5.61 eV, against a measured 3.43 (Liu et al., MRS Proceedings) and 6.02 (Physical Review B 82, 075208, 2010). So these values are this method's, and aren't known to be a real contact's.", "properties": {}}, "notes": ["across this face the ordered alloy is a stack of pure planes, and each face is tried with only three of its four endings, so which parent compound's layer the contact meets, and a surplus of up to a plane, needn't be a preference", "on this polar face the barrier is rough, as the potential's slope in the semiconductor's middle is followed in a straight line to the face", "every interface is clean and at 0 K; the search lets the outer 3 to 4 Å of each crystal mix, which for a reactive metal can take up most or all of the contact, as that may be only 11 Å thick", "the search is short and can miss the lowest arrangement, and the barriers have no image lowering or band bending", "the k-mesh is shifted to leave out the zone's centre, so states at a band's very edge aren't sampled; a negative barrier means that the Fermi level lies in the band, and its size is rough", "VASP supplied the band edges' small steps from the k-mesh to the true extrema, and the spin–orbit shift", "the two mixed elements' chemical potentials differ as the energies of formation of AlN and GaN do, or as nearly as the contact allows", "in choosing the cells, any more or less N than a stoichiometric face has was priced at whichever end of the semiconductor's range of chemical potentials favours it least", "AlGaN₂ is an ordered crystal, which stands for the alloy with equal parts", "the search could add or remove outer atoms, so the element that meets the contact needn't be the one that usually ends this face"], "caution": "Some of these results are doubtful; see the notes after them.", "electron_barrier_eV": 3.46, "hole_barrier_eV": 0.72, "hse06_band_gap_eV": 4.18, "interface_energy_J_per_m2": 1.74, "interface_energy_with_no_reservoir_J_per_m2": 1.75, "values_are": "means over the cells", "cells_without_a_result": 0, "barrier_standard_error_eV": 0.34, "barrier_standard_error_is": "from these cells' scatter", "chemical_potentials_against_the_elements_eV": {"Al": -2.6, "Ga": -0.65, "N": -0.65, "Au": -0.01, "Cu": -0.05}, "cells": [{"contact_face": "(110)", "contact_strains_percent": [4.6, -3.9], "area_angstrom2": 68.5, "formula": "Al40Au36Cu14Ga32N72", "electron_barrier_eV": 3.12, "hole_barrier_eV": 1.07, "interface_energy_J_per_m2": 1.87, "rough_electron_barrier_at_the_opposite_face_eV": 1.2, "k_mesh": [6, 2, 1], "largest_force_eV_per_angstrom": 0.08, "relaxation_settled": true, "thickest_mixed_layer_angstrom": 0.0, "contact_atoms": 50, "contact_atoms_over_3.6_angstrom_from_the_semiconductors": 30, "structure_from_the_learned_potential": {"lattice_angstrom": [[4.718, 2.724, 0.0], [-6.291, 10.896, 0.0], [-2.744, 1.014, 35.044]], "species": ["Au", "Au", "Cu", "Cu", "Cu", "Au", "Au", "Au", "Au", "Au", "Au", "Au", "Au", "Au", "Cu", "Au", "Al", "Al", "Al", "Al", "Al", "Al", "Al", "Al", "N", "N", "N", "N", "N", "N", "N", "N", "Ga", "Ga", "Ga", "Ga", "Ga", "Ga", "Ga", "Ga", "N", "N", "N", "N", "N", "N", "N", "N", "Al", "Al", "Al", "Al", "Al", "Al", "Al", "Al", "N", "N", "N", "N", "N", "N", "N", "N", "Ga", "Ga", "Ga", "Ga", "Ga", "Ga", "Ga", "Ga", "N", "N", "N", "N", "N", "N", "N", "N", "Al", "Al", "Al", "Al", "Al", "Al", "Al", "Al", "N", "N", "N", "N", "N", "N", "N", "N", "Ga", "Ga", "Ga", "Ga", "Ga", "Ga", "Ga", "Ga", "N", "N", "N", "N", "N", "N", "N", "N", "Al", "Al", "Al", "Al", "Al", "Al", "Al", "Al", "N", "N", "N", "N", "N", "N", "N", "N", "Ga", "Ga", "Ga", "Ga", "Ga", "Ga", "Ga", "Ga", "N", "N", "N", "N", "N", "N", "N", "N", "Al", "Al", "Al", "Al", "Al", "Al", "Al", "Al", "N", "N", "N", "N", "N", "N", "N", "N", "Cu", "Cu", "Cu", "Cu", "Au", "Au", "Au", "Au", "Au", "Au", "Cu", "Au", "Au", "Cu", "Cu", "Au", "Au", "Au", "Au", "Au", "Au", "Au", "Cu", "Cu", "Cu", "Au", "Au", "Au", "Au", "Au", "Au", "Au", "Au", "Au"], "cartesian_positions_angstrom": [[2.007, 6.18, -15.203], [4.676, 2.686, -15.184], [-1.876, 8.346, -15.069], [2.367, 1.33, -15.082], [-0.334, 4.851, -15.065], [0.282, 9.847, -15.095], [-2.991, 10.632, -13.062], [-0.502, 6.599, -13.007], [3.512, 5.709, -12.947], [-2.884, 5.215, -13.039], [-5.348, 9.218, -12.919], [1.127, 4.383, -12.86], [-2.943, 7.901, -12.713], [0.889, 1.292, -12.808], [-0.654, 9.251, -12.76], [3.24, 2.626, -12.783], [-4.715, 8.189, -10.512], [-1.589, 8.149, -10.479], [0.022, 5.44, -10.526], [-3.141, 5.454, -10.501], [4.717, 2.725, -10.484], [1.588, 2.725, -10.525], [-3.132, 10.892, -10.461], [3.155, 5.442, -10.443], [-0.012, 9.082, -9.951], [-3.148, 9.081, -9.888], [-1.569, 11.808, -9.905], [1.575, 6.361, -9.935], [-1.556, 6.335, -9.92], [-4.708, 11.797, -9.913], [0.015, 3.632, -9.913], [3.15, 3.631, -9.886], [-0.005, 9.081, -7.929], [-1.567, 6.346, -7.924], [-3.148, 9.078, -7.905], [-1.572, 11.805, -7.912], [1.57, 6.356, -7.927], [1.574, 0.908, -7.914], [0.008, 3.633, -7.92], [3.146, 3.628, -7.903], [-3.15, 5.449, -7.298], [-1.57, 8.166, -7.292], [3.146, 5.453, -7.289], [-0.003, 10.89, -7.284], [-3.144, 10.896, -7.279], [0.004, 5.447, -7.285], [1.573, 2.721, -7.278], [-1.569, 13.619, -7.278], [0.0, 10.892, -5.372], [-3.144, 10.896, -5.369], [1.573, 8.172, -5.379], [-1.57, 8.169, -5.376], [3.146, 5.45, -5.375], [0.003, 5.448, -5.374], [0.003, -0.0, -5.369], [1.573, 2.723, -5.369], [-1.571, 11.802, -4.817], [-4.717, 11.803, -4.816], [-0.0, 9.076, -4.821], [-3.144, 9.077, -4.822], [1.574, 6.357, -4.821], [-1.573, 6.353, -4.823], [3.146, 3.632, -4.82], [0.0, 3.632, -4.819], [-1.573, 11.804, -2.846], [-4.718, 11.804, -2.846], [0.0, 9.08, -2.846], [-3.145, 9.08, -2.846], [1.573, 6.356, -2.846], [-1.573, 6.356, -2.846], [3.145, 3.632, -2.846], [0.0, 3.632, -2.846], [0.0, 10.896, -2.178], [-3.145, 10.896, -2.178], [1.573, 8.172, -2.178], [-1.573, 8.172, -2.178], [3.145, 5.448, -2.178], [0.0, 5.448, -2.178], [0.0, 0.0, -2.178], [1.573, 2.724, -2.178], [0.0, 10.896, -0.286], [-3.145, 10.896, -0.286], [1.573, 8.172, -0.286], [-1.573, 8.172, -0.286], [3.145, 5.448, -0.286], [0.0, 5.448, -0.286], [0.0, 0.0, -0.286], [1.573, 2.724, -0.286], [-1.573, 11.804, 0.286], [-4.718, 11.804, 0.286], [0.0, 9.08, 0.286], [-3.145, 9.08, 0.286], [1.573, 6.356, 0.286], [-1.573, 6.356, 0.286], [3.145, 3.632, 0.286], [0.0, 3.632, 0.286], [-1.573, 11.804, 2.252], [-4.718, 11.804, 2.252], [0.0, 9.08, 2.252], [-3.145, 9.08, 2.252], [1.573, 6.356, 2.252], [-1.573, 6.356, 2.252], [3.145, 3.632, 2.252], [0.0, 3.632, 2.252], [0.0, 10.896, 2.919], [-3.145, 10.896, 2.919], [1.573, 8.172, 2.919], [-1.573, 8.172, 2.919], [3.145, 5.448, 2.919], [0.0, 5.448, 2.919], [0.0, 0.0, 2.919], [1.573, 2.724, 2.919], [0.001, 10.897, 4.821], [-3.141, 10.895, 4.82], [1.575, 8.173, 4.822], [-1.57, 8.17, 4.823], [3.145, 5.45, 4.82], [-0.002, 5.45, 4.817], [0.001, -0.001, 4.816], [1.574, 2.724, 4.82], [-1.572, 11.805, 5.388], [-4.718, 11.8, 5.377], [0.002, 9.08, 5.384], [-3.143, 9.078, 5.384], [1.567, 6.356, 5.384], [-1.572, 6.354, 5.397], [3.148, 3.632, 5.379], [-0.001, 3.637, 5.379], [0.005, 9.084, 7.356], [-4.72, 11.792, 7.345], [-3.136, 9.08, 7.354], [-1.569, 11.808, 7.363], [-0.003, 3.643, 7.346], [3.153, 3.633, 7.345], [1.555, 6.36, 7.355], [-1.57, 6.353, 7.38], [1.571, 2.72, 7.964], [-4.709, 8.176, 8.005], [3.137, 5.457, 7.973], [-3.145, 10.895, 8.002], [-1.564, 8.178, 8.012], [-0.001, 0.005, 8.019], [1.566, 8.169, 8.019], [0.001, 5.441, 8.044], [1.58, 2.713, 9.849], [3.124, 5.458, 9.864], [-4.708, 8.184, 9.916], [-1.556, 8.173, 9.924], [-3.13, 10.899, 9.913], [1.573, 8.172, 9.937], [-6.298, 10.892, 9.947], [-0.008, 5.434, 9.983], [-3.129, 9.081, 10.425], [3.124, 3.65, 10.39], [1.577, 0.912, 10.412], [0.007, 9.098, 10.445], [-1.56, 11.803, 10.418], [0.001, 3.581, 10.432], [-1.579, 6.364, 10.426], [1.575, 6.355, 10.457], [-0.078, 2.446, 12.082], [2.358, 3.915, 12.142], [-1.561, 11.466, 12.295], [-1.999, 6.596, 12.286], [-3.031, 9.034, 12.611], [-4.306, 11.836, 12.596], [0.016, 9.289, 12.639], [1.782, 6.482, 12.705], [-0.374, 4.764, 13.041], [4.194, 2.809, 13.513], [-0.914, 2.486, 14.463], [1.632, 3.562, 14.57], [-0.491, 7.181, 14.378], [-2.809, 5.799, 14.488], [-4.9, 9.457, 14.419], [-2.607, 11.042, 14.614], [3.538, 2.359, 16.362], [1.155, 1.023, 15.577], [1.738, 6.141, 15.781], [-0.629, 4.786, 15.901], [-0.327, 9.724, 15.517], [-2.723, 8.362, 15.473], [1.463, 3.764, 17.267], [-0.504, 7.3, 17.132], [-2.466, 10.741, 17.227], [-0.789, 2.232, 17.324], [-2.848, 5.908, 17.21], [-4.924, 9.533, 17.156], [1.824, 1.279, 18.419], [4.346, 2.573, 19.175], [-0.628, 4.672, 18.821], [1.662, 6.21, 18.734], [-2.72, 8.409, 18.466], [-0.322, 9.727, 18.582]]}, "structure_relaxed_in_r2scan": {"lattice_angstrom": [[4.718, 2.724, 0.0], [-6.291, 10.896, 0.0], [-2.763, 1.052, 34.992]], "species": ["Au", "Au", "Cu", "Cu", "Cu", "Au", "Au", "Au", "Au", "Au", "Au", "Au", "Au", "Au", "Cu", "Au", "Al", "Al", "Al", "Al", "Al", "Al", "Al", "Al", "N", "N", "N", "N", "N", "N", "N", "N", "Ga", "Ga", "Ga", "Ga", "Ga", "Ga", "Ga", "Ga", "N", "N", "N", "N", "N", "N", "N", "N", "Al", "Al", "Al", "Al", "Al", "Al", "Al", "Al", "N", "N", "N", "N", "N", "N", "N", "N", "Ga", "Ga", "Ga", "Ga", "Ga", "Ga", "Ga", "Ga", "N", "N", "N", "N", "N", "N", "N", "N", "Al", "Al", "Al", "Al", "Al", "Al", "Al", "Al", "N", "N", "N", "N", "N", "N", "N", "N", "Ga", "Ga", "Ga", "Ga", "Ga", "Ga", "Ga", "Ga", "N", "N", "N", "N", "N", "N", "N", "N", "Al", "Al", "Al", "Al", "Al", "Al", "Al", "Al", "N", "N", "N", "N", "N", "N", "N", "N", "Ga", "Ga", "Ga", "Ga", "Ga", "Ga", "Ga", "Ga", "N", "N", "N", "N", "N", "N", "N", "N", "Al", "Al", "Al", "Al", "Al", "Al", "Al", "Al", "N", "N", "N", "N", "N", "N", "N", "N", "Cu", "Cu", "Cu", "Cu", "Au", "Au", "Au", "Au", "Au", "Au", "Cu", "Au", "Au", "Cu", "Cu", "Au", "Au", "Au", "Au", "Au", "Au", "Au", "Cu", "Cu", "Cu", "Au", "Au", "Au", "Au", "Au", "Au", "Au", "Au", "Au"], "cartesian_positions_angstrom": [[2.017, 6.16, -15.196], [4.69, 2.627, -15.169], [-1.823, 8.31, -15.07], [2.376, 1.272, -15.046], [-0.311, 4.796, -15.028], [0.328, 9.814, -15.113], [-2.994, 10.601, -13.022], [-0.504, 6.549, -12.983], [3.57, 5.747, -12.951], [-2.9, 5.197, -13.028], [-5.35, 9.173, -12.922], [1.201, 4.403, -12.822], [-2.941, 7.88, -12.727], [0.856, 1.227, -12.798], [-0.653, 9.213, -12.812], [3.22, 2.56, -12.774], [-4.722, 8.208, -10.516], [-1.603, 8.157, -10.488], [0.02, 5.445, -10.543], [-3.149, 5.46, -10.519], [4.708, 2.744, -10.485], [1.579, 2.742, -10.534], [-3.136, 10.904, -10.461], [3.148, 5.446, -10.473], [-0.018, 9.093, -9.957], [-3.154, 9.096, -9.874], [-1.578, 11.824, -9.894], [1.572, 6.37, -9.934], [-1.566, 6.341, -9.919], [-4.71, 11.811, -9.905], [0.002, 3.64, -9.908], [3.142, 3.646, -9.875], [-0.008, 9.087, -7.948], [-1.568, 6.35, -7.941], [-3.15, 9.085, -7.91], [-1.575, 11.813, -7.919], [1.569, 6.361, -7.946], [1.572, 0.916, -7.923], [0.003, 3.638, -7.934], [3.142, 3.636, -7.913], [-3.152, 5.455, -7.298], [-1.57, 8.169, -7.29], [3.142, 5.46, -7.283], [-0.006, 10.894, -7.279], [-3.147, 10.903, -7.271], [0.004, 5.453, -7.283], [1.568, 2.728, -7.272], [-1.571, 13.627, -7.271], [-0.002, 10.894, -5.374], [-3.146, 10.899, -5.37], [1.57, 8.174, -5.385], [-1.571, 8.171, -5.381], [3.144, 5.455, -5.378], [0.001, 5.451, -5.379], [0.0, 0.004, -5.37], [1.57, 2.727, -5.371], [-1.572, 11.806, -4.815], [-4.718, 11.807, -4.813], [-0.0, 9.079, -4.819], [-3.145, 9.079, -4.82], [1.571, 6.36, -4.819], [-1.575, 6.356, -4.822], [3.145, 3.637, -4.817], [-0.002, 3.636, -4.816], [-1.573, 11.804, -2.846], [-4.718, 11.804, -2.846], [0.0, 9.08, -2.846], [-3.145, 9.08, -2.846], [1.573, 6.356, -2.846], [-1.573, 6.356, -2.846], [3.145, 3.632, -2.846], [0.0, 3.632, -2.846], [0.0, 10.896, -2.178], [-3.145, 10.896, -2.178], [1.573, 8.172, -2.178], [-1.573, 8.172, -2.178], [3.145, 5.448, -2.178], [0.0, 5.448, -2.178], [0.0, 0.0, -2.178], [1.573, 2.724, -2.178], [0.0, 10.896, -0.286], [-3.145, 10.896, -0.286], [1.573, 8.172, -0.286], [-1.573, 8.172, -0.286], [3.145, 5.448, -0.286], [0.0, 5.448, -0.286], [0.0, 0.0, -0.286], [1.573, 2.724, -0.286], [-1.573, 11.804, 0.286], [-4.718, 11.804, 0.286], [0.0, 9.08, 0.286], [-3.145, 9.08, 0.286], [1.573, 6.356, 0.286], [-1.573, 6.356, 0.286], [3.145, 3.632, 0.286], [0.0, 3.632, 0.286], [-1.573, 11.804, 2.252], [-4.718, 11.804, 2.252], [0.0, 9.08, 2.252], [-3.145, 9.08, 2.252], [1.573, 6.356, 2.252], [-1.573, 6.356, 2.252], [3.145, 3.632, 2.252], [0.0, 3.632, 2.252], [0.0, 10.896, 2.919], [-3.145, 10.896, 2.919], [1.573, 8.172, 2.919], [-1.573, 8.172, 2.919], [3.145, 5.448, 2.919], [0.0, 5.448, 2.919], [0.0, 0.0, 2.919], [1.573, 2.724, 2.919], [0.0, 10.897, 4.821], [-3.142, 10.895, 4.82], [1.573, 8.172, 4.821], [-1.57, 8.17, 4.822], [3.144, 5.45, 4.82], [-0.004, 5.451, 4.816], [0.001, -0.002, 4.815], [1.573, 2.723, 4.819], [-1.572, 11.806, 5.388], [-4.718, 11.8, 5.38], [0.002, 9.081, 5.383], [-3.142, 9.078, 5.383], [1.566, 6.356, 5.384], [-1.573, 6.354, 5.396], [3.148, 3.632, 5.376], [0.0, 3.637, 5.378], [0.004, 9.083, 7.353], [-4.721, 11.791, 7.347], [-3.136, 9.078, 7.353], [-1.57, 11.808, 7.364], [-0.002, 3.644, 7.344], [3.154, 3.633, 7.341], [1.552, 6.36, 7.354], [-1.57, 6.351, 7.379], [1.575, 2.721, 7.964], [-4.71, 8.175, 8.002], [3.138, 5.457, 7.971], [-3.146, 10.894, 8.003], [-1.563, 8.175, 8.011], [-0.004, 0.005, 8.025], [1.566, 8.169, 8.018], [0.0, 5.44, 8.047], [1.581, 2.713, 9.844], [3.117, 5.466, 9.855], [-4.708, 8.18, 9.907], [-1.557, 8.173, 9.92], [-3.133, 10.895, 9.909], [1.566, 8.173, 9.93], [-6.303, 10.893, 9.95], [-0.012, 5.432, 9.982], [-3.13, 9.079, 10.426], [3.12, 3.663, 10.412], [1.576, 0.917, 10.416], [0.004, 9.098, 10.451], [-1.561, 11.8, 10.422], [0.002, 3.576, 10.435], [-1.584, 6.362, 10.438], [1.571, 6.356, 10.458], [-0.115, 2.431, 12.075], [2.314, 3.925, 12.161], [-1.498, 11.481, 12.303], [-1.974, 6.597, 12.303], [-3.065, 9.062, 12.592], [-4.3, 11.856, 12.567], [0.045, 9.261, 12.631], [1.788, 6.522, 12.674], [-0.342, 4.738, 13.068], [4.172, 2.812, 13.501], [-0.918, 2.48, 14.467], [1.636, 3.54, 14.593], [-0.486, 7.165, 14.375], [-2.808, 5.789, 14.501], [-4.905, 9.463, 14.414], [-2.618, 11.045, 14.582], [3.531, 2.354, 16.35], [1.144, 1.001, 15.552], [1.742, 6.137, 15.761], [-0.618, 4.778, 15.924], [-0.333, 9.721, 15.5], [-2.726, 8.362, 15.436], [1.453, 3.772, 17.268], [-0.484, 7.316, 17.108], [-2.466, 10.73, 17.191], [-0.794, 2.232, 17.321], [-2.817, 5.904, 17.215], [-4.938, 9.523, 17.136], [1.828, 1.278, 18.366], [4.363, 2.578, 19.157], [-0.636, 4.655, 18.858], [1.649, 6.196, 18.707], [-2.71, 8.418, 18.392], [-0.303, 9.721, 18.533]]}}, {"contact_face": "(111)", "contact_strains_percent": [-3.9, -3.9], "area_angstrom2": 25.7, "formula": "Al15Au17Cu6Ga12N27", "electron_barrier_eV": 3.8, "hole_barrier_eV": 0.38, "interface_energy_J_per_m2": 1.61, "rough_electron_barrier_at_the_opposite_face_eV": 1.35, "k_mesh": [6, 6, 1], "largest_force_eV_per_angstrom": 0.088, "relaxation_settled": true, "thickest_mixed_layer_angstrom": 0.0, "contact_atoms": 23, "contact_atoms_over_3.6_angstrom_from_the_semiconductors": 16, "structure_from_the_learned_potential": {"lattice_angstrom": [[4.718, 2.724, 0.0], [-4.718, 2.724, 0.0], [-3.377, -0.503, 37.694]], "species": ["Cu", "Au", "Au", "Au", "Cu", "Au", "Au", "Au", "Al", "Al", "Al", "N", "N", "N", "Ga", "Ga", "Ga", "N", "N", "N", "Al", "Al", "Al", "N", "N", "N", "Ga", "Ga", "Ga", "N", "N", "N", "Al", "Al", "Al", "N", "N", "N", "Ga", "Ga", "Ga", "N", "N", "N", "Al", "Al", "Al", "N", "N", "N", "Ga", "Ga", "Ga", "N", "N", "N", "Al", "Al", "Al", "N", "N", "N", "Cu", "Au", "Au", "Au", "Au", "Au", "Cu", "Cu", "Au", "Au", "Au", "Cu", "Au", "Au", "Au"], "cartesian_positions_angstrom": [[1.553, 0.913, -15.554], [1.549, 3.654, -15.455], [3.897, 2.259, -15.456], [-0.787, 2.264, -15.453], [3.128, 3.632, -13.135], [0.747, 5.011, -12.918], [-1.592, 3.603, -12.915], [0.797, 2.28, -12.913], [1.559, 2.708, -10.482], [-4.698, 2.715, -10.48], [-1.573, 2.74, -10.481], [-1.572, 0.905, -9.97], [0.002, 3.63, -9.887], [1.575, 0.905, -9.879], [-1.572, 0.907, -7.934], [0.001, 3.63, -7.906], [1.574, 0.907, -7.904], [-0.006, 0.001, -7.285], [1.58, 2.727, -7.284], [-1.572, 2.716, -7.284], [-1.571, 2.72, -5.373], [-0.001, 0.001, -5.373], [1.576, 2.725, -5.373], [-3.144, 3.631, -4.821], [-1.572, 0.906, -4.815], [0.0, 3.631, -4.821], [-3.145, 3.632, -2.846], [-1.573, 0.908, -2.846], [0.0, 3.632, -2.846], [-1.573, 2.724, -2.178], [0.0, 0.0, -2.178], [1.573, 2.724, -2.178], [-1.573, 2.724, -0.286], [0.0, 0.0, -0.286], [1.573, 2.724, -0.286], [-3.145, 3.632, 0.286], [-1.573, 0.908, 0.286], [0.0, 3.632, 0.286], [-3.145, 3.632, 2.252], [-1.573, 0.908, 2.252], [0.0, 3.632, 2.252], [-1.573, 2.724, 2.919], [0.0, 0.0, 2.919], [1.573, 2.724, 2.919], [-1.571, 2.725, 4.822], [0.001, 0.0, 4.822], [1.574, 2.726, 4.821], [-3.145, 3.634, 5.378], [-1.572, 0.909, 5.381], [0.001, 3.632, 5.384], [1.575, 0.911, 7.353], [-1.573, 0.911, 7.359], [0.003, 3.633, 7.365], [0.001, 0.006, 7.996], [1.577, 2.722, 8.008], [-1.575, 2.728, 8.002], [0.011, 0.011, 9.91], [-1.585, 2.73, 9.921], [1.58, 2.709, 9.931], [0.002, 3.635, 10.365], [-1.569, 0.908, 10.4], [1.572, 0.905, 10.449], [-3.256, 3.516, 12.363], [0.078, 3.727, 12.476], [-1.479, 1.076, 12.557], [-1.876, 3.091, 14.628], [0.485, 1.73, 14.654], [0.483, 4.453, 15.004], [2.834, 3.074, 14.99], [-0.234, 3.181, 17.359], [-2.579, 1.835, 17.32], [2.128, 1.819, 17.225], [-0.224, 0.477, 17.328], [-3.394, 3.152, 19.772], [-1.037, 4.509, 19.757], [-1.039, 1.79, 19.765], [1.323, 3.141, 19.754]]}, "structure_relaxed_in_r2scan": {"lattice_angstrom": [[4.718, 2.724, 0.0], [-4.718, 2.724, 0.0], [-3.488, -0.502, 37.634]], "species": ["Cu", "Au", "Au", "Au", "Cu", "Au", "Au", "Au", "Al", "Al", "Al", "N", "N", "N", "Ga", "Ga", "Ga", "N", "N", "N", "Al", "Al", "Al", "N", "N", "N", "Ga", "Ga", "Ga", "N", "N", "N", "Al", "Al", "Al", "N", "N", "N", "Ga", "Ga", "Ga", "N", "N", "N", "Al", "Al", "Al", "N", "N", "N", "Ga", "Ga", "Ga", "N", "N", "N", "Al", "Al", "Al", "N", "N", "N", "Cu", "Au", "Au", "Au", "Au", "Au", "Cu", "Cu", "Au", "Au", "Au", "Cu", "Au", "Au", "Au"], "cartesian_positions_angstrom": [[1.578, 0.912, -15.572], [1.566, 3.654, -15.456], [3.921, 2.263, -15.447], [-0.768, 2.269, -15.465], [3.095, 3.635, -13.142], [0.699, 5.019, -12.907], [-1.629, 3.583, -12.92], [0.773, 2.291, -12.896], [1.549, 2.709, -10.496], [-4.698, 2.714, -10.49], [-1.576, 2.748, -10.503], [-1.576, 0.908, -9.971], [-0.003, 3.632, -9.88], [1.572, 0.908, -9.875], [-1.574, 0.908, -7.955], [-0.001, 3.632, -7.919], [1.573, 0.908, -7.917], [-0.009, 0.004, -7.281], [1.579, 2.729, -7.28], [-1.573, 2.714, -7.28], [-1.573, 2.72, -5.376], [-0.004, 0.001, -5.377], [1.576, 2.726, -5.376], [-3.147, 3.632, -4.82], [-1.573, 0.908, -4.813], [0.0, 3.631, -4.82], [-3.145, 3.632, -2.846], [-1.573, 0.908, -2.846], [0.0, 3.632, -2.846], [-1.573, 2.724, -2.178], [0.0, 0.0, -2.178], [1.573, 2.724, -2.178], [-1.573, 2.724, -0.286], [0.0, 0.0, -0.286], [1.573, 2.724, -0.286], [-3.145, 3.632, 0.286], [-1.573, 0.908, 0.286], [0.0, 3.632, 0.286], [-3.145, 3.632, 2.252], [-1.573, 0.908, 2.252], [0.0, 3.632, 2.252], [-1.573, 2.724, 2.919], [0.0, 0.0, 2.919], [1.573, 2.724, 2.919], [-1.571, 2.724, 4.826], [0.001, -0.001, 4.826], [1.574, 2.726, 4.824], [-3.144, 3.634, 5.378], [-1.572, 0.908, 5.381], [0.002, 3.631, 5.384], [1.576, 0.912, 7.353], [-1.573, 0.909, 7.359], [0.005, 3.631, 7.366], [0.003, 0.005, 7.996], [1.579, 2.72, 8.013], [-1.574, 2.726, 8.003], [0.01, 0.011, 9.903], [-1.586, 2.732, 9.914], [1.582, 2.709, 9.933], [0.004, 3.637, 10.379], [-1.568, 0.91, 10.419], [1.571, 0.904, 10.467], [-3.274, 3.436, 12.384], [0.056, 3.72, 12.486], [-1.389, 1.126, 12.55], [-1.862, 3.106, 14.62], [0.49, 1.734, 14.662], [0.502, 4.456, 15.016], [2.852, 3.088, 14.971], [-0.215, 3.188, 17.346], [-2.558, 1.846, 17.31], [2.15, 1.83, 17.197], [-0.201, 0.488, 17.336], [-3.425, 3.142, 19.748], [-1.07, 4.497, 19.712], [-1.069, 1.78, 19.747], [1.293, 3.131, 19.717]]}}], "notes_on_the_results": {"notes": ["at hole barriers under 0.60 eV the Fermi level is inside r²SCAN's own valence band, whose holes may hold the barrier up"]}, "run_times": ["structure search with the learned potential PET-MAD, 2 runs (77 to 194 atoms): 537 to 696 s each on 16 vCPUs (AMD EPYC, Intel Xeon).", "r²SCAN relaxation in our DFT code, 2 runs (77 to 194 atoms): 89 to 1,278 s each on 16 vCPUs (AMD EPYC, Intel Xeon).", "r²SCAN single point in our DFT code (194 atoms): 1,191 s on 16 vCPUs (AMD EPYC).", "r²SCAN single point in our DFT code (77 atoms): 104 s on 16 vCPUs (AMD EPYC)."]}